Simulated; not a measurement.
{"series": "on hydroxylated α-Al₂O₃(0001), with 15.3 bridging OH per nm²: first a precursor of Al binds at O–H and loses Me as CH₄; and in this step the radical O takes a hydrogen from the grafted group's Me", "what_changes": "the rest of the precursor", "about": "These values are gathered from the members' own records, and the series may have further members that aren't given here. A pair of members is compared in the methods that have both. The methods disagree on it if two put it in opposite orders, each by more than any stated margin, and it's otherwise too close to tell if one is within that margin. Signs are counted likewise. A percentage is null where the mean size is within the margin. Agreement between methods doesn't show that they're right.", "quantities": [{"quantity": "the reaction energy, in eV", "methods_and_checks": ["Plane-wave PAW DFT on slabs in VASP 6.6.1, with no zero-point terms. A learned potential proposed the structures, r²SCAN+rVV10 converged them, and any other method is a single point on those. This sort of step hasn't been checked against measurements. Where 17 of our saddles' energies from the gas were set against experiments, mostly for small molecules on silicon and metals, r²SCAN+rVV10 was off by 0.38 eV on average (70% of their mean size), and too low in 16. On the same structures the error was 0.30 eV (55%) in rev-vdW-DF2, 0.28 eV (51%) in RPBE. These checks, and any counts of repeated searches, are from calculations in our DFT code, another code. On our DFT code's structures for 81 cases, VASP's barriers and energies differed from that code's by a mean 0.016 eV in r²SCAN+rVV10 (1.4% of their mean size), by 0.009 eV or less in HSE06-D3(BJ) and RPBE (under 1%), and by 0.031 eV in rev-vdW-DF2 (3%). In the 38 quickest of 64 cases that were repeated whole, r²SCAN+rVV10's values differed by a median 0.013 eV (1%). But three of those searches ended with another path or site, and had values up to fourfold, or 1.5 eV, apart. RPBE has no dispersion term, so can put a state that dispersion binds, as it does a large adsorbed molecule, far too high. The methods' agreement is therefore also counted without it."], "members": [{"member": "AlMe₂(OiPr) monomer", "r²SCAN+rVV10": -0.3, "HSE06-D3(BJ)": -0.12, "rev-vdW-DF2": -0.23, "RPBE": -0.19}, {"member": "AlMe₂Cl monomer", "note": "Its radical was aimed by rule, with no wider search.", "r²SCAN+rVV10": -0.36, "HSE06-D3(BJ)": -0.19, "rev-vdW-DF2": -0.31, "RPBE": -0.33}], "agreement": {"margin": 0.03, "all methods but RPBE": {"on_each_member's_sign": {"agree": 2, "disagree": 0}, "on_each_pair's_order": {"agree": 1, "disagree": 0}}, "all methods": {"on_each_member's_sign": {"agree": 2, "disagree": 0}, "on_each_pair's_order": {"agree": 1, "disagree": 0}}, "HSE06-D3(BJ) against r²SCAN+rVV10": {"on_each_member's_sign": {"agree": 2, "disagree": 0}, "on_each_pair's_order": {"agree": 1, "disagree": 0}, "mean_difference": 0.175, "mean_absolute_difference_as_percent_of_the_mean_size": 53.0, "mean_absolute_difference_in_changes_between_members_as_percent_of_their_mean_size": 16.7}, "rev-vdW-DF2 against r²SCAN+rVV10": {"on_each_member's_sign": {"agree": 2, "disagree": 0}, "on_each_pair's_order": {"agree": 1, "disagree": 0}, "mean_difference": 0.06, "mean_absolute_difference_as_percent_of_the_mean_size": 18.2, "mean_absolute_difference_in_changes_between_members_as_percent_of_their_mean_size": 33.3}, "RPBE against r²SCAN+rVV10": {"on_each_member's_sign": {"agree": 2, "disagree": 0}, "on_each_pair's_order": {"agree": 1, "disagree": 0}, "mean_difference": 0.07, "mean_absolute_difference_as_percent_of_the_mean_size": 21.2, "mean_absolute_difference_in_changes_between_members_as_percent_of_their_mean_size": 133.3}}}]}